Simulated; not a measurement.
{"formula": "MgSnSiO5", "space_group": "C2/c", "property": "relaxed structure and formation energy", "method": {"name": "r²SCAN", "program": "dft", "known_error": "On oxides and halides in our tests, it missed measured formation enthalpies by 0.07 eV per atom and volumes by 1% on average. Its competing phases and elements may have used any of our builds. Put on one zero, their energies agreed within 0.13 meV per atom in nine of ten, but about one magnetic run in fifty ended in another state."}, "notes": ["A learned potential took the relaxation's first steps, and DFT finished it. No distortion of lower symmetry was looked for, except any that an order of spins or orbitals brings, so the crystal may be unstable against one.", "The values with spin–orbit coupling rest on a further run, with no atom moved. All the others leave it out.", "The hull is built from a list of measured and predicted phases of these elements, in the same method. Most of those were relaxed by a learned potential and then loosely by DFT, which in a few left the potential's cell as it was.", "A label such as O1 counts that element's sites, in the structure's order.", "The formation energy is relative to hcp Mg, grey Sn, diamond Si and O₂ molecules.", "Our list of phases has no other structure of this formula, so none was compared.", "The gap in r²SCAN is typically 20 to 30% too narrow, by our tests."], "structure": {"cell": {"a": 6.547, "b": 8.45, "c": 7.184, "beta": 113.54}, "sites": [["Mg", "4e", 0, 0.3377, 0.25], ["Sn", "4a", 0, 0, 0], ["Si", "4e", 0, 0.6755, 0.25], ["O", "4e", 0, 0.1038, 0.25], ["O", "8f", 0.1272, 0.2118, 0.6455], ["O", "8f", 0.1662, 0.4491, 0.9145]], "relaxed_in": "r²SCAN", "before_relaxation": {"source": "a calculated one from the Alexandria database", "space_group": "C2/c", "cell": {"a": 6.75, "b": 8.511, "c": 7.285, "beta": 114.18}, "sites": [["Mg", "4e", 0, 0.3367, 0.25], ["Sn", "4a", 0, 0, 0], ["Si", "4e", 0, 0.6718, 0.25], ["O", "4e", 0, 0.1041, 0.25], ["O", "8f", 0.1174, 0.2169, 0.6387], ["O", "8f", 0.1682, 0.4552, 0.9091]]}}, "values": {"formation_energy_eV_per_atom": -2.53, "energy_above_hull_meV_per_atom": 89, "cohesive_energy_eV_per_atom": 5.51, "band_gap_eV": 3.74, "gap_is_direct": true, "least_direct_gap_eV": 3.74, "density_g_per_cm3": 4.58, "volume_Å3_per_atom": 11.39, "magnetic_order": "none", "formation_energy_with_spin_orbit_eV_per_atom": -2.527, "band_gap_with_spin_orbit_eV": 3.74, "least_direct_gap_with_spin_orbit_eV": 3.74, "dimensions_of_bonding": 3, "is_polar": false, "nearest_neighbours_Å": {"Si–O": 1.63, "Mg–O": 1.98, "Sn–O": 2.0}, "neighbours": {"Mg": "7 O (5 at 1.98 to 2.29 and 2 at 2.83 Å) [2 more O at 3.16 Å]", "Sn": "6 O (2 at 2.00 and 4 at 2.07 Å) [SnO₆ octahedron, angles 82 to 98°]", "Si": "4 O at 1.63 Å [SiO₄ tetrahedron, angles 100 to 113°]", "O1": "1 Mg at 1.98 Å and 2 Sn at 2.00 Å", "O2": "1 Si at 1.63 Å, 1 Sn at 2.07 Å and 2 Mg at 2.29 and 2.83 Å", "O3": "1 Si at 1.63 Å, 1 Sn at 2.07 Å and 1 Mg at 2.19 Å"}, "shortest_distances_of_other_pairs_Å": {"Mg–Si": 2.85, "Sn–Si": 3.28, "Mg–Sn": 3.34, "Sn–Sn": 3.59, "Si–Si": 3.98}, "lowest_mixture_of_other_formulas": [{"formula": "MgSiO3", "space_group": "P2_1/c", "share_of_atoms": 0.625, "formation_energy_eV_per_atom": -3.069, "structure_is_from": "the Materials Project"}, {"formula": "SnO2", "space_group": "P4_2/mnm", "share_of_atoms": 0.375, "formation_energy_eV_per_atom": -1.869, "structure_is_from": "the Materials Project"}], "energy_above_that_mixture_meV_per_atom": 89}, "notes_on_the_results": {"notes": ["Through its 7 O, Mg shares edges with 2 Mg, 4 Sn and 1 Si, and corners with 4 Si. Through its 6 O, Sn shares edges with 4 Mg, and corners with 2 Sn (Sn–O–Sn 128°) and 4 Si. Through its 4 O, Si shares an edge with 1 Mg, and corners with 4 Mg and 4 Sn.", "No moments survive from a start with parallel spins.", "The band gap is direct, at Γ."]}, "run_times": {"relaxation_and_ground_state": ["The learned potential PET-MAD, first guess at the structure, which DFT may not use (16 atoms): 13 s on 4 vCPUs (AMD EPYC).", "r²SCAN single point, 2 runs (16 atoms): 9 s (36 k-points) and 12 s (48 k-points, spin-polarised) on 4 vCPUs.", "r²SCAN single point (16 atoms, 245 k-points): 7 s on 16 vCPUs (AMD EPYC).", "r²SCAN relaxation (16 atoms, 48 k-points, 6 steps): 10 s on 16 vCPUs (AMD EPYC).", "r²SCAN single point with band energies (16 atoms, 48 k-points, bands at 114 k-points): 9 s on 16 vCPUs (AMD EPYC).", "r²SCAN single point with band energies (16 atoms, 48 k-points, bands at 5 k-points): 13 s on 4 vCPUs (Intel Xeon).", "r²SCAN+SOC single point with band energies (16 atoms, 36 k-points, bands at 10 k-points): 9 s on 16 vCPUs (AMD EPYC).", "Together these used 12 vCPU-minutes."]}}